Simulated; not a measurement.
{"formula": "Ca2Zn17", "space_group": "R-3m", "property": "orbital make-up of the electronic states", "method": {"name": "r²SCAN, with Löwdin's projections of the states", "program": "our DFT code", "known_error": "In our tests on 61 crystals, our DFT code and VASP agreed within 0.05 eV on a centre and 1 point on a share nine times in ten, but another choice of orbitals often changes a share by 10 to 60% of itself, and typically moves a centre by 0.1 eV, or by 0.3 for an early metal's d and 0.7 for a metal's p."}, "notes": ["Our DFT code projects the states on free atoms' orbitals, made orthogonal by Löwdin's method, and our own script averages over energy, so counts and shares are approximate.", "A shell's centre is the mean energy of the middle 80% of its filled states, over all its element's atoms, and its marks are the means around their 10% and 90% points. Its count includes its share of the bonds, so a formally empty shell has one too.", "In our tests against measurement (in arXiv:1505.05245 and arXiv:2007.11150), r²SCAN put the d states of Zn and Cd 1.6 to 3.2 eV too high.", "Energies are from the Fermi level, and states are counted down to −17 eV. A shell may have gaps between its marks, so its centre is a mean and needn't be a level. Weight in a distant band can pull a mark far out, and the centre too.", "Densities of states are of both spins, and are converged to about 5%, except beside narrow peaks and in dips. Those at the Fermi level are averaged over about 0.1 eV, so beside a steep edge they take in its tail.", "The empty d shell of Ca is projected on for the shares, and not for the counts.", "The d shell of Ca is wide enough to take in part of the neighbours' states, so its weight at the Fermi level can be too high."], "caution": "Some of these results are doubtful; see the notes after them.", "values": {"filled_shells": {"Zn 3d": {"electrons_per_atom": 10.0, "centre_eV": -7.72, "lower_mark_eV": -8.4, "upper_mark_eV": -7.2}}, "states_at_the_fermi_level_per_eV_per_atom": 0.31, "mean_states_per_eV_per_atom_in_ranges_from_the_fermi_level": {"−1.5 to 0 eV": 0.32, "−0.3 to 0 eV": 0.32, "0 to 0.3 eV": 0.24, "0 to 1.5 eV": 0.21}, "shares_at_the_fermi_level_percent": {"Ca 3d": 23, "Zn 3d": 2, "the rest": 75}, "states_at_the_fermi_level_per_eV_per_atom_of_its_element": {"Ca 3d": 0.68, "Zn 3d": 0.008}}, "structure": {"cell": {"a": 8.934, "c": 13.03}, "sites": [["Ca", "6c", 0, 0, 0.3384], ["Zn", "6c", 0, 0, 0.0996], ["Zn", "9d", 0.5, 0, 0.5], ["Zn", "18f", 0.2956, 0, 0], ["Zn", "18h", 0.1635, 0.8365, 0.4873]], "relaxed_in": "r²SCAN", "starting_structure": "a calculated one from the Alexandria database"}, "ground_state": {"method": "r²SCAN", "program": "our DFT code", "energy_above_hull_meV_per_atom": 14, "magnetic_order": "none"}, "notes_on_the_results": {"notes": ["Within 1.5 eV of the Fermi level the density of states, per eV and atom and averaged over about 0.1 eV, is highest (0.36) at −0.55 eV. Within 1.5 eV of the Fermi level it is lowest (0.16) at +1.10 eV.", "The rest of the states lies in shells that aren't named, such as most elements' outer s, or in no orbital, as between the atoms. At the Fermi level it is so large that the named shells are a poor description. Most metals' empty p shells aren't projected on, so their neighbours' counts and shares take in part of that weight.", "The remaining notes are on the crystal's structure and ground state.", "An estimate puts this formula's other structure higher. It rests on a stored DFT result in VASP's r²SCAN, shifted by a fit to the scale of our DFT code's r²SCAN. Only the shift depends on a structure that a learned potential relaxed."]}, "run_times": {"this_property": ["Our DFT code, r²SCAN single point with density of states, 2 runs (19 atoms, 6×6×6 k-mesh, 10×10×10 k-mesh for the density of states): 32 to 38 s each on 16 vCPUs (AMD EPYC).", "Of these, the runs added for the analysis of the shells (methods run: r²SCAN) used 10 vCPU-minutes.", "Of these, the runs added for the analysis of the Fermi level (methods run: r²SCAN) used 8.5 vCPU-minutes.", "A calculation may also rest on runs that weren't added for it."]}}